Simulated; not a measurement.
{"formula": "CeHfV2O6", "space_group": "P1", "property": "orbital make-up of the electronic states", "method": {"name": "r²SCAN+U (U = 1 eV on Ce and 1 eV on V), with Löwdin's projections of the states", "program": "dft", "known_error": "We haven't tested it with a U on an f shell, and without a U another choice of orbitals often changes a share by 10 to 60% of itself, and typically moves a centre by 0.1 eV, or by 0.3 for an early metal's d and 0.7 for a metal's p."}, "notes": ["The DFT code projects the states on free atoms' orbitals, made orthogonal by Löwdin's method, and our own script averages over energy, so counts and shares are approximate.", "A shell's centre is the mean energy of the middle 80% of its filled states, over all its element's atoms, and its marks are the means around their 10% and 90% points. Its count includes its share of the bonds, so a formally empty shell has one too.", "What a shell has below the lowest energy that is counted, as in the 2s bands of N, O and F, is left out, so its count can be short.", "Energies are from the valence-band top, and states are counted down to −12 eV. A shell may have gaps between its marks, so its centre is a mean and needn't be a level. Weight in a distant band can pull a mark far out, and the centre too.", "The U lowers the filled states of the shell that it acts on and raises the empty ones, so these figures depend on its size.", "The shares of the highest filled and the lowest empty state are means over any states that are degenerate with them. Those within 0.3 eV can differ, since a flatter band nearby can outweigh that state.", "The rest of the states lies in shells that aren't named, such as most elements' outer s, or in no orbital, as between the atoms. Most metals' empty p shells aren't projected on, so their neighbours' counts and shares take in part of that weight.", "The d shell of Ce is wide enough to take in part of the neighbours' states, so its weight in the filled states can be too high.", "These states are calculated without spin–orbit coupling, which would split Ce 4f and Hf 5d.", "The remaining notes are on the crystal's structure and ground state.", "In our tests on oxides, the gap in r²SCAN with a U missed measured ones by 0.5 eV on average, and was about as often too wide as too narrow.", "r²SCAN+U can choose the wrong magnetic order, or give one to a crystal that really has none."], "caution": "The crystal's structure or ground state is in some doubt; see the notes after the results.", "values": {"filled_shells": {"Ce 5d": {"electrons_per_atom": 1.2, "centre_eV": -5.41, "lower_mark_eV": -6.8, "upper_mark_eV": -3.0}, "Ce 4f": {"electrons_per_atom": 1.2, "centre_eV": -0.35, "lower_mark_eV": -4.1, "upper_mark_eV": 0.0}, "Hf 5d": {"electrons_per_atom": 1.7, "centre_eV": -5.82, "lower_mark_eV": -6.9, "upper_mark_eV": -3.8}, "V 3d": {"electrons_per_atom": 3.3, "centre_eV": -2.13, "lower_mark_eV": -6.1, "upper_mark_eV": -0.3}, "O 2p": {"electrons_per_atom": 4.9, "centre_eV": -4.93, "lower_mark_eV": -6.6, "upper_mark_eV": -3.5}}, "shares_within_0.3_eV_of_the_valence_band_top_percent": {"Ce 4f": 52, "V 3d": 40, "O 2p": 6, "Hf 5d": 1, "Ce 5d": 1, "the rest": 1}, "shares_within_0.3_eV_of_the_conduction_band_bottom_percent": {"V 3d": 82, "O 2p": 11, "Ce 4f": 2, "Ce 5d": 2, "Hf 5d": 2, "the rest": 2}, "shares_of_the_highest_filled_state_percent": {"Ce 4f": 90, "V 3d": 7, "O 2p": 2}, "shares_of_the_lowest_empty_state_percent": {"V 3d": 83, "O 2p": 8, "Hf 5d": 3, "Ce 4f": 2, "Ce 5d": 2, "the rest": 1}}, "structure": {"cell": {"a": 5.381, "b": 5.413, "c": 5.704, "alpha": 117.52, "beta": 90.31, "gamma": 119.4}, "sites": [["Ce", "1a", 0, 0, 0], ["Hf", "1a", 0.5184, 0.0357, 0.554], ["V", "1a", 0.2159, 0.4394, 0.6544], ["V", "1a", 0.7241, 0.4487, 0.1714], ["O", "1a", 0.1277, 0.57, 0.3973], ["O", "1a", 0.3736, 0.3133, 0.8627], ["O", "1a", 0.4429, 0.2754, 0.3953], ["O", "1a", 0.5574, 0.9383, 0.8691], ["O", "1a", 0.8238, 0.9478, 0.3924], ["O", "1a", 0.9387, 0.4898, 0.8615]], "relaxed_in": "r²SCAN+U (U = 1 eV on Ce and 1 eV on V)", "starting_structure": "a calculated one from the Alexandria database"}, "ground_state": {"method": "r²SCAN+U", "program": "dft", "energy_above_hull_meV_per_atom": 73, "magnetic_order": "antiferromagnetic", "kind_of_order_is_decided_in_this_method": false}, "notes_on_the_results": {"notes": ["The remaining notes are on the crystal's structure and ground state.", "The crystal's relaxation began in space group R3 with 10 atoms in the primitive cell, and didn't keep that symmetry.", "The electrons with a U may settle in several states, and this is the lowest that a search found in this cell. An order of f orbitals can distort a crystal far more here than it really does. The magnetic order is in doubt, since the runs that ranked the orders may have filled the orbitals differently."]}, "run_times": {"this_property": ["r²SCAN+U single point with density of states (20 atoms, 126 k-points, 864-point k-mesh for the density of states, spin-polarised): 7.5 min on 16 vCPUs (Intel Xeon)."]}}